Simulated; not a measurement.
{"formula": "C14H12N4O3S", "space_group": "P2_1", "property": "orbital make-up of the electronic states", "method": {"name": "r²SCAN+rVV10, with Löwdin's projections of the states", "program": "our DFT code", "known_error": "In our tests on 61 crystals, our DFT code and VASP agreed within 0.05 eV on a centre and 1 point on a share nine times in ten, but another choice of orbitals often changes a share by 10 to 60% of itself, and typically moves a centre by 0.1 eV, or by 0.3 for an early metal's d and 0.7 for a metal's p."}, "notes": ["Our DFT code projects the states on free atoms' orbitals, made orthogonal by Löwdin's method, and our own script averages over energy, so counts and shares are approximate.", "A shell's centre is the mean energy of the middle 80% of its filled states, over all its element's atoms, and its marks are the means around their 10% and 90% points. Its count includes its share of the bonds, so a formally empty shell has one too.", "What a shell has below the lowest energy that is counted, as in the 2s bands of N, O and F, is left out, so its count can be short.", "Energies are from the valence-band top, and states are counted down to −12 eV. A shell may have gaps between its marks, so its centre is a mean and needn't be a level. Weight in a distant band can pull a mark far out, and the centre too.", "The shares of the highest filled and the lowest empty state are means over any states that are degenerate with them. Those within 0.3 eV can differ, since a flatter band nearby can outweigh that state.", "The rest of the states lies in shells that aren't named, such as most elements' outer s, or in no orbital, as between the atoms.", "The remaining notes are on the crystal's structure and ground state.", "In a crystal of molecules, the gap in r²SCAN+rVV10 was typically 35 to 45% narrower than by G₀W₀ in our tests."], "structure": {"cell": {"a": 7.581, "b": 10.836, "c": 7.93, "beta": 102.35}, "sites": [["C", "2a", 0.0407, 0, 0.0988], ["C", "2a", 0.0462, 0.1295, 0.1106], ["C", "2a", 0.0775, 0.5702, 0.4888], ["C", "2a", 0.0908, 0.1148, 0.6306], ["C", "2a", 0.1752, 0.9268, 0.1954], ["C", "2a", 0.1947, 0.8953, 0.7107], ["C", "2a", 0.1864, 0.1904, 0.2196], ["C", "2a", 0.2184, 0.0323, 0.7256], ["C", "2a", 0.2449, 0.2868, 0.7517], ["C", "2a", 0.3177, 0.9868, 0.3056], ["C", "2a", 0.3212, 0.117, 0.3166], ["C", "2a", 0.3641, 0.0898, 0.8354], ["C", "2a", 0.3796, 0.2162, 0.8517], ["C", "2a", 0.4422, 0.5352, 0.5137], ["H", "2a", 0.0618, 0.6816, 0.9696], ["H", "2a", 0.0735, 0.457, 0.9871], ["H", "2a", 0.059, 0.4872, 0.561], ["H", "2a", 0.0569, 0.8698, 0.6508], ["H", "2a", 0.2308, 0.8508, 0.8367], ["H", "2a", 0.1364, 0.6442, 0.5756], ["H", "2a", 0.1707, 0.8269, 0.1903], ["H", "2a", 0.1926, 0.2901, 0.2273], ["H", "2a", 0.2516, 0.3865, 0.7613], ["H", "2a", 0.2831, 0.8573, 0.6314], ["H", "2a", 0.494, 0.257, 0.9379], ["H", "2a", 0.4865, 0.7298, 0.512], ["O", "2a", 0.2507, 0.6383, 0.2415], ["O", "2a", 0.4116, 0.5612, 0.9208], ["O", "2a", 0.4475, 0.4202, 0.1189], ["N", "2a", 0.1042, 0.2378, 0.6432], ["N", "2a", 0.4683, 0.9378, 0.4159], ["N", "2a", 0.4771, 0.1455, 0.4343], ["N", "2a", 0.4884, 0.5183, 0.0597], ["S", "2a", 0.2398, 0.529, 0.3532]], "relaxed_in": "r²SCAN+rVV10", "starting_structure": "a measured one from the Crystallography Open Database"}, "values": {"filled_shells": {"C 2p": {"electrons_per_atom": 2.7, "centre_eV": -4.84, "lower_mark_eV": -9.3, "upper_mark_eV": -0.9}, "H 1s": {"electrons_per_atom": 0.7, "centre_eV": -5.69, "lower_mark_eV": -10.0, "upper_mark_eV": -2.9}, "O 2p": {"electrons_per_atom": 4.5, "centre_eV": -3.59, "lower_mark_eV": -8.4, "upper_mark_eV": -1.2}, "N 2p": {"electrons_per_atom": 3.2, "centre_eV": -5.07, "lower_mark_eV": -9.9, "upper_mark_eV": -0.9}, "S 3p": {"electrons_per_atom": 2.7, "centre_eV": -5.12, "lower_mark_eV": -8.6, "upper_mark_eV": -0.9}}, "shares_within_0.3_eV_of_the_valence_band_top_percent": {"C 2p": 69, "N 2p": 14, "O 2p": 9, "S 3p": 4, "H 1s": 1, "the rest": 3}, "shares_within_0.3_eV_of_the_conduction_band_bottom_percent": {"O 2p": 42, "N 2p": 34, "C 2p": 19, "H 1s": 1, "the rest": 3}, "shares_of_the_highest_filled_state_percent": {"C 2p": 70, "O 2p": 13, "S 3p": 7, "N 2p": 4, "H 1s": 1, "the rest": 3}, "shares_of_the_lowest_empty_state_percent": {"O 2p": 42, "N 2p": 33, "C 2p": 20, "H 1s": 1, "the rest": 3}}, "ground_state": {"method": "r²SCAN+rVV10", "program": "our DFT code", "energy_above_hull_meV_per_atom": 341, "magnetic_order": "none"}, "notes_on_the_results": {"notes": ["The remaining notes are on the crystal's structure and ground state.", "Its volume ends 7% smaller than in the measured structure from which it began. The calculation leaves out thermal and zero-point expansion."]}, "run_times": {"this_property": ["Our DFT code, r²SCAN+rVV10 single point with density of states (68 atoms, 48 k-points, 280-point k-mesh for the density of states): 7.5 min on 16 vCPUs (Intel Xeon)."]}}